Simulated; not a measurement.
{"formula": "YNiGa2", "space_group": "Cmmm", "property": "electric field gradients and quadrupole couplings", "method": {"name": "r²SCAN", "program": "our DFT code", "known_error": "In our tests on 74 crystals, 83 quadrupole couplings of various elements lay typically 10% from the measured ones, and within 25% four times in five, though small ones can be far off."}, "notes": ["The gradients are for atoms at rest. Vzz is the tensor's principal value of largest size. A coupling is the size of eQVzz/h, for the isotope's tabulated quadrupole moment Q (Stone, IAEA, INDC(NDS)-0833, 2021). A site's number counts its element's sites in the structure's order.", "The gradient at Ni is less sure than the known error says. In our repeats of gradients over 0.3 × 10²¹ V/m² that passed our other checks, our DFT code's and VASP's sizes differed by over a quarter at 17 of 48 sites of Ni and 12 of 44 of Ir, against 4% of all others."], "caution": "Some of these results are doubtful; see the notes after them.", "structure": {"cell": {"a": 4.084, "b": 17.261, "c": 4.043}, "sites": [["Y", "4i", 0, 0.3571, 0], ["Ni", "4j", 0, 0.0743, 0.5], ["Ga", "2a", 0, 0, 0], ["Ga", "2c", 0.5, 0, 0.5], ["Ga", "4j", 0, 0.2095, 0.5]], "relaxed_in": "r²SCAN", "starting_structure": "a guess, made by putting other elements into another crystal's structure, and relaxing or resizing it with learned potentials"}, "values": {"sites": {"Y": {"Vzz_1e21_V_per_m2": 3.14, "asymmetry": 0.17}, "Ni": {"Vzz_1e21_V_per_m2": -1.83, "asymmetry": 0.04, "isotope": "61Ni", "quadrupole_coupling_size_MHz": 7.17, "highest_NQR_line_MHz": 3.59}, "Ga1": {"Vzz_1e21_V_per_m2": 10.7, "asymmetry": 0.41, "Vzz_axis": "along a", "isotope": "69Ga", "quadrupole_coupling_size_MHz": 44.3, "highest_NQR_line_MHz": 22.8}, "Ga2": {"Vzz_1e21_V_per_m2": 9.98, "asymmetry": 0.22, "Vzz_axis": "along c", "isotope": "69Ga", "quadrupole_coupling_size_MHz": 41.3, "highest_NQR_line_MHz": 20.8}, "Ga3": {"Vzz_1e21_V_per_m2": -5.55, "asymmetry": 0.99, "isotope": "69Ga", "quadrupole_coupling_size_MHz": 22.9, "highest_NQR_line_MHz": 13.2}}}, "ground_state": {"method": "r²SCAN", "program": "our DFT code", "energy_above_hull_meV_per_atom": 0, "magnetic_order": "none"}, "notes_on_the_results": {"notes": ["By Löwdin's projections, Ga1's p orbital along the axis of Vzz holds 0.69 electrons, and the two across it 0.90 each on average; Ga2's p orbital along the axis of Vzz holds 0.70 electrons, and the two across it 0.89 each on average; Ga3's p orbital along the axis of Vzz holds 0.89 electrons, and the two across it 0.81 each on average. These counts move charge from anions to cations, so they compare only between sites with like neighbours, and to about 0.03 electron. In our tests such counts followed large changes of a gradient, but not always those of about 10%.", "At Y and Ni, a coarser mesh of k-points may change the gradient by up to a quarter, or by 0.04 × 10²¹ V/m² where it is small.", "Where the asymmetry is near 1, Vzz's sign and axis say little."]}, "run_times": {"this_property": ["Our DFT code, r²SCAN single point with electric field gradients, 2 runs (8 atoms): 18 s (1,404 k-points) and 24 s (2,750 k-points) on 16 vCPUs (AMD EPYC).", "Our DFT code, r²SCAN single point (8 atoms, 576 k-points): 24 s on 4 vCPUs (AMD EPYC).", "Together these used 13 vCPU-minutes."]}}